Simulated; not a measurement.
{"formula": "C2H6SeSCl2", "space_group": "P2_1", "property": "relaxed structure and formation energy", "method": {"name": "r²SCAN+rVV10", "program": "dft", "known_error": "On molecular and organic crystals with hydrogen in our tests, none with a Hubbard U, it put 14 formation energies 0.1 eV per atom below their measured enthalpies, and made volumes 5% too small, on average. Its competing phases and elements may have used any of our builds. Put on one zero, their energies agreed within 0.13 meV per atom in nine of ten, but about one magnetic run in fifty ended in another state."}, "notes": ["The hull is built from a list of measured and predicted phases of these elements, in the same method. Most of those were relaxed by a learned potential and then loosely by DFT, which in a few left the potential's cell as it was.", "The formation energy leaves out zero-point energy, which matters with so much hydrogen.", "The cohesive energy is relative to free atoms, and not to free molecules.", "An organic compound can lie far above the hull and still keep, since its bonds change only over high barriers.", "A label such as C1 counts that element's sites, in the structure's order.", "In a crystal of molecules, the gap in r²SCAN+rVV10 was typically 35 to 45% narrower than by G₀W₀ in our tests."], "values": {"formation_energy_eV_per_atom": -0.275, "energy_above_hull_meV_per_atom": 43, "cohesive_energy_eV_per_atom": 3.43, "band_gap_eV": 2.92, "gap_is_direct": false, "least_direct_gap_eV": 3.0, "density_g_per_cm3": 2.12, "volume_Å3_per_atom": 13.82, "magnetic_order": "none", "dimensions_of_bonding": 0, "is_polar": true, "nearest_neighbours_Å": {"C–H": 1.09, "C–S": 1.79, "Se–S": 2.27, "Se–Cl": 2.35}, "neighbours": {"C1 and C2": "3 H at 1.09 Å and 1 S at 1.79 Å", "H1, H2, H3, H4, H5 and H6": "1 C at 1.09 Å", "Se": "1 S at 2.27 Å and 2 Cl at 2.35 and 2.52 Å", "S": "2 C at 1.79 Å (101° apart) and 1 Se at 2.27 Å", "Cl1 and Cl2": "1 Se at 2.35 to 2.52 Å"}, "lowest_mixture_of_other_formulas": [{"formula": "CH4", "space_group": "I-43m", "share_of_atoms": 0.417, "formation_energy_eV_per_atom": -0.258, "structure_is_from": "the Materials Project"}, {"formula": "HCl", "space_group": "Cmc2_1", "share_of_atoms": 0.333, "formation_energy_eV_per_atom": -0.632, "structure_is_from": "the Materials Project"}, {"formula": "C", "share_of_atoms": 0.083}, {"formula": "S", "share_of_atoms": 0.083}, {"formula": "Se", "share_of_atoms": 0.083}], "energy_above_that_mixture_meV_per_atom": 43}, "measured": ["Measured at 100 K: a = 6.338 Å, b = 6.697 Å, c = 7.977 Å and β = 97.95° (Jolleys et al., Dalton Transactions, 2012; COD 7022444). The relaxed volume is 1.1% smaller. In the measured cell, the relaxed fractional coordinates put every atom but H within 0.12 Å of its measured place, and every H within 0.23 Å. A measured place of H is often rough, above all where it was found with X-rays, which hardly see H and put it too near the atom that it is bonded to.", "Measured: volume 13.97 Å³/atom (100 K, diffraction)."], "structure": {"cell": {"a": 6.348, "b": 6.729, "c": 7.856, "beta": 98.71}, "sites": [["C", "2a", 0.1358, 0, 0.3048], ["C", "2a", 0.1945, 0.7226, 0.8683], ["H", "2a", 0.0743, 0.8355, 0.8805], ["H", "2a", 0.1084, 0.8929, 0.2], ["H", "2a", 0.2039, 0.9293, 0.4251], ["H", "2a", 0.203, 0.6116, 0.9702], ["H", "2a", 0.2373, 0.1225, 0.2757], ["H", "2a", 0.3485, 0.7919, 0.8643], ["Se", "2a", 0.3326, 0.3467, 0.6511], ["S", "2a", 0.1122, 0.6097, 0.6631], ["Cl", "2a", 0.2687, 0.226, 0.9187], ["Cl", "2a", 0.3868, 0.4828, 0.3614]], "relaxed_in": "r²SCAN+rVV10", "before_relaxation": {"source": "a measured one from the Crystallography Open Database", "space_group": "P2_1", "cell": {"a": 6.338, "b": 6.697, "c": 7.977, "beta": 97.95}, "sites": [["C", "2a", 0.1371, 0, 0.3003], ["C", "2a", 0.1924, 0.7359, 0.8552], ["H", "2a", 0.0882, 0.8393, 0.8727], ["H", "2a", 0.1105, 0.9107, 0.2023], ["H", "2a", 0.1992, 0.9237, 0.3999], ["H", "2a", 0.2032, 0.6399, 0.9487], ["H", "2a", 0.2361, 0.1056, 0.2771], ["H", "2a", 0.3318, 0.7979, 0.8514], ["Se", "2a", 0.3314, 0.3499, 0.6538], ["S", "2a", 0.1088, 0.6097, 0.6601], ["Cl", "2a", 0.2758, 0.2424, 0.9199], ["Cl", "2a", 0.3795, 0.4821, 0.3644]]}}, "notes_on_the_results": {"notes": ["DFT reaches this structure both by itself and after a learned potential has taken the relaxation's first steps. No distortion of lower symmetry was looked for, except any that an order of spins or orbitals brings, so the crystal may be unstable against one.", "The strongest bonds, judged by their lengths, form separate C₂H₆SeSCl₂ groups, and the shortest contact between those is H–H at 2.52 Å. Between atoms other than H it is Se–Cl at 3.04 Å.", "The formation energy is relative to graphite, H₂ molecules, trigonal Se, orthorhombic S₈ and Cl₂ molecules.", "No moments survive from a start with parallel spins.", "The band gap is indirect, from a point near k = (0, 0.19, 0) to a point near k = (0.28, 0.39, 0.39). The least direct gap lies at the zone-boundary point k = (0, 0, 0.5). Here k is in the reciprocal axes of the conventional cell."]}, "run_times": {"relaxation_and_ground_state": ["The learned potential PET-MAD, first guess at the structure, which DFT may not use (24 atoms): 16 s on 4 vCPUs (Intel Xeon).", "r²SCAN+rVV10 single point, 2 runs (24 atoms, 36 k-points, spin-polarised): 11 to 13 s each on 16 vCPUs (AMD EPYC).", "r²SCAN+rVV10 relaxation, 5 runs (24 atoms): from 9 s (36 k-points, 2 steps) to 27 s (36 k-points, 13 steps) on 16 vCPUs (AMD EPYC), summing to 76 s.", "r²SCAN+rVV10 single point with band energies, 3 runs (24 atoms, 36 k-points): from 7 s (bands at 15 k-points) to 16 s (bands at 74 k-points) on 16 vCPUs (AMD EPYC), summing to 36 s.", "Together these used 37 vCPU-minutes."]}}